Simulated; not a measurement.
{"formula": "Fe4CoNi7", "space_group": "P-1", "property": "electric field gradients and quadrupole couplings", "method": {"name": "r²SCAN", "program": "our DFT code", "known_error": "In our tests on 74 crystals, none a known magnet or with a U, 83 quadrupole couplings lay typically 10% from the measured ones, but small ones can be far off, and in four salts with nearly degenerate d orbitals Fe's Mössbauer splittings were mostly 1.6 to 3 times too large."}, "notes": ["The gradients are for atoms at rest. Vzz is the tensor's principal value of largest size. A coupling is the size of eQVzz/h, for the isotope's tabulated quadrupole moment Q (Stone, IAEA, INDC(NDS)-0833, 2021). A site's number counts its element's sites in the structure's order.", "The gradient at Ni1, Ni2, Ni3 and Ni4 is less sure than the known error says. In our repeats of gradients over 0.3 × 10²¹ V/m² that passed our other checks, our DFT code's and VASP's sizes differed by over a quarter at 17 of 48 sites of Ni and 12 of 44 of Ir, against 4% of all others.", "The gradients are those of the magnetic state, whose order, uneven filling of the orbitals or slight distortion can give a site a gradient or an asymmetry that the structure's symmetry forbids. Where it makes a site's atoms differ, the largest is given. An NQR line leaves out the hyperfine field of that order, which would split it.", "The remaining notes are on the crystal's structure and ground state.", "r²SCAN puts the magnetic metals Cr, Fe and Co too low in energy beside many of their compounds, so one that has been made can seem unstable, most of all where that element is among its competing phases.", "r²SCAN can give a metal moments that are too large, or that the real one lacks, and can choose the wrong order."], "caution": "Some of these results are doubtful; see the notes after them.", "values": {"sites": {"Fe1": {"Vzz_1e21_V_per_m2": -1.42, "asymmetry": 0.89}, "Fe2": {"Vzz_1e21_V_per_m2": -1.42, "asymmetry": 0.6}, "Co": {"Vzz_1e21_V_per_m2": 3.61, "asymmetry": 0.19, "Vzz_axis": "towards a neighbouring Ni", "isotope": "59Co", "quadrupole_coupling_size_MHz": 36.7, "highest_NQR_line_MHz": 7.84}, "Ni1": {"Vzz_1e21_V_per_m2": -1.36, "asymmetry": 0.55, "isotope": "61Ni", "quadrupole_coupling_size_MHz": 5.32, "highest_NQR_line_MHz": 2.79}, "Ni2": {"Vzz_1e21_V_per_m2": 0.53, "asymmetry": 0.99, "isotope": "61Ni", "quadrupole_coupling_size_MHz": 2.09, "highest_NQR_line_MHz": 1.2}, "Ni3": {"Vzz_1e21_V_per_m2": -0.4, "asymmetry": 0.36, "isotope": "61Ni", "quadrupole_coupling_size_MHz": 1.55, "highest_NQR_line_MHz": 0.792}, "Ni4": {"Vzz_1e21_V_per_m2": 1.22, "asymmetry": 0.87, "isotope": "61Ni", "quadrupole_coupling_size_MHz": 4.79, "highest_NQR_line_MHz": 2.68}}}, "structure": {"cell": {"a": 4.363, "b": 4.969, "c": 6.536, "alpha": 100.33, "beta": 108.23, "gamma": 90.53}, "sites": [["Fe", "2i", 0.1801, 0.4236, 0.6719], ["Fe", "2i", 0.3218, 0.8397, 0.3288], ["Co", "1a", 0, 0, 0], ["Ni", "1c", 0, 0.5, 0], ["Ni", "2i", 0.1692, 0.9171, 0.6639], ["Ni", "2i", 0.3274, 0.3364, 0.3349], ["Ni", "2i", 0.4972, 0.2469, 0.9984]], "relaxed_in": "r²SCAN", "starting_structure": "a calculated one from the Alexandria database"}, "ground_state": {"method": "r²SCAN", "program": "our DFT code", "energy_above_hull_meV_per_atom": 82, "magnetic_order": "ferromagnetic"}, "notes_on_the_results": {"notes": ["By Löwdin's projections, Co's d orbitals hold 7.74 electrons, and dxy + dx²−y² − (dxz + dyz)/2 − dz² is +0.13, with z along the axis of Vzz. These counts move charge from anions to cations, so they compare only between sites with like neighbours, and to about 0.03 electron. A positive imbalance makes Vzz more positive, but uneven p orbitals, which aren't counted, often outweigh it.", "At Fe1, Fe2, Ni1, Ni2, Ni3 and Ni4, a coarser mesh of k-points may change the gradient by up to a quarter, or by 0.04 × 10²¹ V/m² where it is small.", "Where the asymmetry is near 1, Vzz's sign and axis say little."]}, "run_times": {"this_property": ["Our DFT code, r²SCAN single point with electric field gradients, 2 runs (12 atoms, spin-polarised): 5.4 min (700 k-points) and 8.4 min (1,512 k-points) on 16 vCPUs (Intel Xeon).", "Our DFT code, r²SCAN single point (12 atoms, 700 k-points, spin-polarised): 5.7 min on 16 vCPUs (Intel Xeon).", "Together these used 5.2 vCPU-hours."]}}